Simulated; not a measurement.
{"formula": "CaRhGe2", "space_group": "Cmcm", "property": "electric field gradients and quadrupole couplings", "method": {"name": "r²SCAN", "program": "dft", "known_error": "In our tests on 74 crystals, 83 quadrupole couplings of various elements lay typically 10% from the measured ones, and within 25% four times in five, though small ones can be far off."}, "notes": ["The gradients are for atoms at rest. Vzz is the tensor's principal value of largest size. A coupling is the size of eQVzz/h, for the isotope's tabulated quadrupole moment Q (Stone, IAEA, INDC(NDS)-0833, 2021)."], "caution": "Some of these results are doubtful; see the notes after them.", "structure": {"cell": {"a": 4.137, "b": 10.692, "c": 6.815}, "sites": [["Ca", "4c", 0, 0.0672, 0.25], ["Rh", "4c", 0, 0.7912, 0.25], ["Ge", "8f", 0, 0.3492, 0.0515]], "relaxed_in": "r²SCAN", "starting_structure": "a guess, made by putting other elements into another crystal's structure, and relaxing or resizing it with learned potentials"}, "values": {"sites": {"Ca": {"Vzz_1e21_V_per_m2": -2.13, "asymmetry": 0.77, "Vzz_axis": "along b (towards a neighbouring Rh)", "isotope": "43Ca", "quadrupole_coupling_size_MHz": 2.1, "highest_NQR_line_MHz": 0.422}, "Rh": {"Vzz_1e21_V_per_m2": -4.6, "asymmetry": 0.1}, "Ge": {"Vzz_1e21_V_per_m2": 9.4, "asymmetry": 0.52, "isotope": "73Ge", "quadrupole_coupling_size_MHz": 44.6, "highest_NQR_line_MHz": 7.26}}}, "ground_state": {"method": "r²SCAN", "program": "dft", "energy_above_hull_meV_per_atom": 88, "magnetic_order": "none"}, "notes_on_the_results": {"notes": ["At Rh and Ge, a coarser mesh of k-points may change the gradient by up to a quarter, or by 0.04 × 10²¹ V/m² where it is small."]}, "run_times": {"this_property": ["r²SCAN single point with electric field gradients, 2 runs (8 atoms): 7 s (1,344 k-points) and 18 s (2,700 k-points) on 16 vCPUs (AMD EPYC)."]}}